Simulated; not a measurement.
{"formula": "V2MoO8", "space_group": "C2/m", "property": "vacancy", "of": {"defect": "V vacancy", "charge": 0}, "method": {"name": "r²SCAN supercell, relaxed in a fixed cell", "program": "dft", "known_error": "In 25 pure metals the vacancy's energy was 0.3 eV from the measured one on average and up to 1.1 eV off, and five vacancies other than O's in compounds with a gap were 0.2 to 1.1 eV too low; no alloy or metallic compound was checked, and of magnetic compounds only two oxides, whose O vacancies were 0.3 and 0.9 eV too high."}, "notes": ["Only the neutral defect was calculated, though in a crystal with a gap a charged one may cost less.", "The remaining notes are on the crystal's structure and ground state.", "A real form can lie above another if it is made at high pressure or temperature. DFT can also misrank two forms, as r²SCAN puts rutile above anatase, and hcp Co above bcc."], "caution": "The crystal's structure or ground state is in some doubt; see the notes after the results.", "structure": {"cell": {"a": 19.188, "b": 3.71, "c": 3.857, "beta": 90.21}, "sites": [["V", "4i", 0.1896, 0, 0.0909], ["Mo", "2a", 0, 0, 0], ["O", "2b", 0, 0.5, 0], ["O", "2c", 0, 0, 0.5], ["O", "4i", 0.0987, 0, 0.0044], ["O", "4i", 0.189, 0, 0.5025], ["O", "4i", 0.2913, 0, 0.9935]], "relaxed_in": "r²SCAN", "starting_structure": "a calculated one from the Materials Project"}, "values": {"formation_energy_with_its_atom_put_in_its_element_eV": null, "element_as": null, "change_of_net_moment_muB": null}, "ground_state": {"method": "r²SCAN", "program": "dft", "energy_above_hull_meV_per_atom": 74, "magnetic_order": "none"}, "notes_on_the_results": {"notes": ["Its energy isn't settled. The crystal itself has a lower form, into which the defect lets it relax. With the atom put back, the supercell of 99 atoms relaxes to 31 meV per atom under the crystal, or 3.09 eV in all. There Mo has moved furthest, by 0.38 Å, and to within 0.1 Å the space group is P1. The electrons or holes that it frees crowd the bands of so small a supercell, which can make its energy far too high. In a supercell of 99 atoms that repeats every 11.1 Å, the calculation gave 10.30 eV for the vacancy, against bcc V (space group Im-3m). That is after 2.57 eV was taken off, by an estimate, for electrons or holes that crowd the bands. The vacancy is set against the supercell relaxed without it, which lies 3.09 eV under the undistorted crystal. A lone vacancy's energy in this crystal may be very different, so nothing here counts as a value. A learned potential (PET-OMat) finds the crystal itself ready to distort, as DFT does, so DFT started from the undistorted crystal. There was no general search for other minima, and one may be lower. Six further starting structures for DFT had a new bond or two between the vacancy's anions. One of those gave the lowest form. Its lead over the other forms may include the crystal's own gain.", "The remaining notes are on the crystal's structure and ground state.", "Another structure of this formula, one from the Materials Project in space group Cm, lies 48 meV per atom below the crystal.", "In r²SCAN, a gap as narrow as this crystal's is often half the real one, or less."]}, "run_times": {"this_property": ["The learned potential PET-OMat, relaxations of a supercell with a vacancy (98 atoms, 1 defect position): 4.8 min on 16 vCPUs (AMD EPYC).", "r²SCAN relaxation in a fixed cell, 15 runs (8 k-points): from 2.1 min (98 atoms, 14 steps) to 10 min (98 atoms, spin-polarised, 26 steps) on 16 vCPUs, summing to 63 min.", "r²SCAN single point, 17 runs: from 55 s (98 atoms, 8 k-points, spin-polarised) to 6.3 min (98 atoms, 36 k-points, spin-polarised) on 16 vCPUs, summing to 28 min.", "r²SCAN single point, 2 runs (11 atoms): 11 s (72 k-points) and 15 s (324 k-points) on 4 vCPUs (AMD EPYC).", "Together these used 26 vCPU-hours.", "Its runs, timed or not, include those on the perfect crystal, but not any shared ones behind its element's energy."]}}